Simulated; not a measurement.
{"formula": "Hf6C2N3", "space_group": "P-31m", "property": "plasma frequency and Fermi velocity", "method": {"name": "r²SCAN", "program": "The DFT code and BoltzTraP2 26.3.1", "known_error": "In our tests on 28 metals, its plasma frequencies missed the measured ones by 13% in the median and were mostly too high, most of all in the magnets Fe and FeSn, at 1.7 and 2.6 times the measured."}, "notes": ["BoltzTraP2 interpolated the bands from 162 irreducible k-points. The sums over the Fermi surface are at 300 K, without spin–orbit coupling. The plasma frequency is Drude's, unscreened. All electrons are taken to have one mean free path λ, which isn't calculated. Correlations that make electrons heavier are left out."], "structure": {"cell": {"a": 5.524, "c": 5.407}, "sites": [["Hf", "6k", 0.3397, 0, 0.2448], ["C", "2c", "1/3", "2/3", 0], ["N", "1a", 0, 0, 0], ["N", "2d", "1/3", "2/3", 0.5]], "relaxed_in": "r²SCAN", "starting_structure": "a calculated one from the Alexandria database"}, "values": {"plasma_frequency_eV": 3.07, "rms_fermi_velocity_1e5_m_per_s": 4.44, "resistivity_times_mean_free_path_1e-16_ohm_m2": 25.4, "lowest_plasma_frequency_eV": 2.88, "highest_plasma_frequency_eV": 3.43, "resistivity_times_mean_free_path_along_best_axis_1e-16_ohm_m2": 20.2, "resistivity_times_mean_free_path_along_worst_axis_1e-16_ohm_m2": 29.1}, "ground_state": {"method": "r²SCAN", "program": "dft", "energy_above_hull_meV_per_atom": 114, "magnetic_order": "none"}, "notes_on_the_results": {"notes": ["The plasma frequency is 2.88 eV in the ab plane and 3.43 along c, with a root mean square of 3.07. On their own k-mesh, these sums have 0.24 states per eV and atom at the Fermi level.", "The resistivity times λ is 29.1 × 10⁻¹⁶ Ω m² in the ab plane and 20.2 along c, with a harmonic mean of 25.4."]}, "run_times": {"this_property": ["r²SCAN single point with band energies (11 atoms, 392 k-points, bands at 88 k-points): 19 s on 4 vCPUs (AMD EPYC).", "r²SCAN single point with band energies, 2 runs (11 atoms, 392 k-points): 16 s (bands at 162 k-points) and 16 s (bands at 320 k-points) on 16 vCPUs.", "BoltzTraP2, band interpolation and Boltzmann transport, 2 runs (11 atoms, 3 bands): 5 s (88 irreducible k-points) and 5 s (162 irreducible k-points) on 4 vCPUs (AMD EPYC).", "Together these used 10 vCPU-minutes."]}}